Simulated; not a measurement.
{"formula": "InGa7As8", "space_group": "F-43m", "property": "point defect", "of": {"defect": "Si on Ga's site", "site": ["Ga", "24g", 0.0001, 0.25, 0.25]}, "method": {"name": "r²SCAN supercell at one k-point, searched from several starting structures in PBEsol, corrected for its size, and set against HSE06's band edges", "program": "VASP 6.6.1, with our DFT code for the band edges and the permittivity, and pydefect 0.10.1 for the correction", "known_error": "Twenty donors' levels were 0.15 eV from measured ones on average, but the seven deeper than 0.1 eV were 0.4 off and the worst 1.4; formation energies were 0.5 eV off for Schottky and Frenkel pairs, nearly all in halides, and a like calculation of neutral oxygen vacancies was 0.8 eV off."}, "notes": ["A DX centre isn't ruled out, since the search has missed that deep state of charge −1 in other such donors. Only the nearest neighbours are listed, so longer bonds may be left out."], "caution": "Some of these results are doubtful; see the notes after them.", "structure": {"cell": {"a": 11.448}, "sites": [["In", "4a", 0, 0, 0], ["Ga", "4b", 0.5, 0.5, 0.5], ["Ga", "24g", 0.0001, 0.25, 0.25], ["As", "16e", 0.1298, 0.1298, 0.1298], ["As", "16e", 0.625, 0.625, 0.625]], "relaxed_in": "r²SCAN", "starting_structure": "an ordered model of a disordered alloy, made by putting other elements into a structure from the Materials Project or the Crystallography Open Database and relaxing it with the learned potential PET-OMat"}, "values": {"host_band_gap_eV": 1.05, "stable_charges": [1, 0], "further_charges_may_be_stable": true, "transition_levels": [{"charges": "+1/0", "above_valence_band_eV": 1.05, "below_conduction_band_eV": 0.0, "kind": "shallow donor"}], "formation_energy_with_fermi_level_at_valence_band_top_eV": {"+1": -0.28, "0": 0.77}, "formation_energy_with_fermi_level_in_mid_gap_eV": 0.25, "growth_for_these_energies": {"favours_the_defect": "most", "chemical_potentials_from_elements_at_0_K_eV": {"Si": 0.0, "Ga": -0.66}, "in_equilibrium_with": ["the phases into which the crystal would decompose, in its place", "solid InAs from the Materials Project", "solid SiAs (structure by analogy)"]}}, "ground_state": {"method": "r²SCAN", "program": "our DFT code", "energy_above_hull_meV_per_atom": 14, "magnetic_order": "none"}, "notes_on_the_results": {"notes": ["Charges from +1 to −1 were calculated, in a supercell of 64 atoms whose images lie 11.4 Å apart. There, at one mean-value k-point, away from Γ, VASP relaxed eleven defect structures with PBEsol, and then, with r²SCAN, the best at each charge that the defect held. A relaxation stops, often at its first step in the second functional, once it is predicted to gain under 4 meV more in the first or 8 meV in the second, and that gain is counted. One that runs out of steps may have up to 50 meV left. The size correction (after Kumagai and Oba) uses a static permittivity of 14.1. Of two sites it is on the one that is lowest at a charge of +1, by 0.09 eV in PBEsol. Its other charges were started only there, and on another site its levels may differ.", "Aligned by the mean electrostatic potential, HSE06's valence-band top lies 0.16 eV below r²SCAN's, and its conduction-band bottom 0.23 eV above r²SCAN's, whose gap is 0.66 eV with the supercell's settings. Unless it is said below, a deep level stays put while those edges move, so its depth changes by that edge's shift.", "The level (+1/0) is shallow: no deeper state of its electron was found by a search that began in PBEsol, and a hydrogen-like model with a calculated band mass of 0.069 free-electron masses binds it by under 0.01 eV.", "At a charge of +1, it has 4 As at 2.39 to 2.42 Å, where Ga had 4 As at 2.45 to 2.48 Å.", "These energies put the crystal 14 meV per atom above its competing phases of other formulas, which is within the functional's error, so it is taken as level with them, which narrows the chemical potentials' range or fixes them.", "With the Fermi level at the valence-band top, the formation energy is 3.13 eV at a charge of −1. By these runs that charge is never stable, and in a larger cell the defect may not keep it.", "With the Fermi level less than 0.28 eV above the valence-band top its energy is below zero, so it would form until it had pushed the Fermi level back.", "The remaining notes are on the crystal's structure and ground state.", "At its size, the gap in r²SCAN is typically 20 to 40% too narrow, by our tests, and can be under half the real one."]}, "run_times": {"this_property": ["Our DFT code, r²SCAN single point (16 atoms, 3×3×3 k-mesh): 6 s on 4 vCPUs (AMD EPYC).", "Our DFT code, HSE06 single point (16 atoms, 4×4×4 k-mesh): 68 s on 16 vCPUs (AMD EPYC).", "Our DFT code, r²SCAN single point with band energies (16 atoms, 4×4×4 k-mesh, bands at 4 k-points): 10 s on 4 vCPUs (AMD EPYC).", "Our DFT code, r²SCAN DFPT Γ-point phonons, permittivity and Born charges with their ground state (16 atoms, 5×5×5 k-mesh, 5×5×5 k-mesh for the density and further k-points of its own for the field's response): 1.9 min on 16 vCPUs (AMD EPYC).", "pydefect, finite-size charge corrections, 10 runs: 2 to 4 s each on 4 vCPUs (AMD EPYC), summing to 29 s.", "Its runs, timed or not, include those on the perfect crystal, and any on an element, but not those behind its hull of competing phases."]}}